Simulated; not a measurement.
{"property": "binding of a point defect to a dislocation", "host": "AlAs", "host_structure": "zinc-blende", "dislocation": "30° Shockley partial", "burgers_vector": "1/6⟨112⟩, 2.32 Å long", "line": "⟨110⟩", "glide_plane": "{111}", "core": "As core", "form": "glide set, with its core atoms paired along the line", "defect": "Mg in place of Al", "series": ["Substitutes for Al, and its vacancy, at the 30° Shockley partial (As core) in AlAs, by defect", "Mg in place of Al at the dislocations of AlAs, by dislocation"], "definition": "The defect's energy in the perfect crystal less that at its best place found at the core, each over the same cell without it, so that a positive value means attraction. The defect is defined by the atoms added and removed, and may take any shape. The main value has the Fermi level at the middle of each method's own gap, and on each side the charge that HSE06 makes stable there, among those found. The cores' own bands keep their filling.", "cell": "A periodic cell of 576 atoms, 16.1 Å long along the line, has two straight dislocations of opposite sign, joined by a ribbon of intrinsic stacking fault. Each lies 19 Å from the nearest other, and the cell was strained to cancel its mean stress, except along the line. The two cores are chemically unlike, and can carry opposite charges, which shifts each one's electrostatic potential. One dislocation takes the defect.", "method": "Plane-wave PAW DFT in our DFT code, at 0 K, with no vibrations or spin–orbit coupling. Every run has a cutoff of 330 eV (the middle of its fade, and below the program's default for many elements), with our DFT code's larger frozen core for As, and Gaussian smearing of 0.01 eV. r²SCAN relaxed the structures, at its own lattice. The values in HSE06 and a dielectric-dependent r²SCAN hybrid (12.1% exact exchange, which is 1/ε∞ in r²SCAN) are single points on those. Each supercell's energy follows our DFT code's search for lower electronic states, magnetic ones included. The reference is a perfect supercell of 576 atoms with the same length along the line. Forces are under 0.02 eV/Å, at the k-point (¼, ¼, ¼). Charged cells have Kumagai and Oba's correction, with r²SCAN's static permittivity (a mean of 10.3), and the two cells are aligned by the potential at the atoms farthest from the cores. A charge counts only where our own test finds its carriers bound to the defect, and not spread through the cell or along a core. A carrier that only a hybrid's own relaxation would trap is missed.", "search": "At the core the learned potential PET-MAD made 67 relaxations, from unlike sites and from random leaps. At each charge of the main search another learned potential relaxed 47 starts. DFT relaxed 19 structures: the lowest of those and some sites picked for their strain or bonding, and at other charges its own lowest and some with a bond opened. The perfect crystal was searched likewise, with 4 in DFT.", "known_errors": "This kind of calculation missed its small check against measurements. In Si, r²SCAN binds neutral O 44% and neutral B 90% more strongly than measured, and neutral Au 53% more weakly, though measurements average over sites. A weaker check of sites, mostly against images of nitride alloys, passed with 9 of 10: in eight cases in GaN, AlN and diamond (four from one experiment) r²SCAN puts the solute on the observed side of the core, as its size alone would, and in GaN it picks the dislocation that gathers more Al, but not the one that gathers more Mg. Binding energies in other hosts, and the charge levels, are unchecked. In 15 repeats, a cell with 1.8 times the atoms changed r²SCAN's binding by 0.025 eV (3%) on average, and by up to 0.08 eV (20%) for a charged dopant in GaAs. In 5, a longer line changed it by 0.016 eV (1%) on average. In 29 random cases, two searches from different seeds, one twice as wide and neither with exchanges of atoms, gave main values within 0.05 eV in 25. For a vacancy and an interstitial in SiC they differed by 0.6 and 0.7 eV (19 and 66%). In 6 cases the energy at some charge differed by over 0.1 eV, so the other charges and the levels are less sure. On 67 bindings in 14 semiconductors, r²SCAN in VASP differed by 0.024 eV (2%) on average, and at most by 0.18 eV (43%), for Cu in InP. That leaves out five in which VASP ended in another spin state, and those in which it gave no value. In 58 tests of r²SCAN, PBEsol and RPBE on small cells, these settings gave forces within 0.5% of those at 600 eV with the default cores.", "doubts": ["A charged defect's binding here includes the electrostatic potential of a charged line, which depends on the distance to the other core, and in a real crystal on its screening."], "charge": {"at_the_core": -1, "in_the_perfect_crystal": -1}, "binding_energy_eV": {"r²SCAN": 0.56, "HSE06": 0.57, "dielectric-dependent r²SCAN hybrid": 0.58}, "agreement": "All find attraction. They span 0.02 eV, or 4% of their mean size.", "by_charge": {"+1": {"r²SCAN at the core": "changes the other dislocation's bonds, probably by passing carriers to it", "r²SCAN in the perfect crystal": "leaves holes in a band"}, "0": {"r²SCAN at the core": "leaves holes in a band", "r²SCAN in the perfect crystal": "leaves holes in a band"}, "−1": {"r²SCAN at the core": "4 As at 2.57–2.63 Å, 0.0 μB", "r²SCAN in the perfect crystal": "4 As at 2.55–2.56 Å, 0.0 μB", "binding_eV": {"r²SCAN": 0.56, "HSE06": 0.57}}, "−2": {"r²SCAN at the core": "4 As at 2.58–2.64 Å, 1.0 μB, but not stable while the clean core is neutral, so the core itself may hold these carriers", "r²SCAN in the perfect crystal": "not calculated"}, "−3": {"r²SCAN at the core": "4 As at 2.57–2.68 Å, 0.0 μB, but not stable while the clean core is neutral, so the core itself may hold these carriers", "r²SCAN in the perfect crystal": "not calculated"}}, "charge_levels": {"about": "Transitions between the charges that count, in eV above the perfect crystal's valence edge, so with no shallow, hydrogen-like ones. HSE06 has only the charges that r²SCAN makes stable in or near its gap, at the core or in the crystal. The core's are given only within the window in which the clean core stays neutral, as judged by the clean array's bands and by opening a bond to trap two carriers.", "r²SCAN": {"crystal's_gap": 1.81, "in_the_perfect_crystal": "none found", "window": [0.69, 1.05], "at_the_core": "none found", "binding_eV_with_the_Fermi_level_at_the_window's_ends": [0.56, 0.56]}, "HSE06": {"crystal's_gap": 2.09, "in_the_perfect_crystal": "none found", "window": [0.68, 1.34], "at_the_core": "none found", "binding_eV_with_the_Fermi_level_at_the_window's_ends": [0.57, 0.57]}}, "by_place": {"about": "r²SCAN's binding at each unlike place that it relaxed, with the charge −1 there and in the perfect crystal. It leaves out 1 where the defect didn't hold that charge or the other dislocation changed, which may be lower.", "columns": ["x from the core's middle (Å)", "y", "the clean site's volume (% over the crystal's)", "nearest atoms", "binding (eV)"], "rows": [[1.9, 0.1, 7.8, "4 As at 2.57–2.63 Å", 0.56], [-2.3, 0.1, 7.2, "4 As at 2.58–2.63 Å", 0.55], [0.4, 3.3, 5.1, "4 As at 2.55–2.64 Å", 0.5], [-2.5, 0.2, 7.2, "4 As at 2.54–2.57 Å", 0.23], [2.1, 0.2, -0.8, "4 As at 2.54–2.56 Å", 0.22], [-8.9, 10.0, 0.1, "4 As at 2.55–2.56 Å", -0.01, "between the dislocations"], [1.0, -6.7, -2.7, "4 As at 2.52–2.54 Å", -0.08]]}, "structures_in_r²SCAN": {"about": "Of the main states. Atoms are given in Å from the guest, with z along the line, and at the core y normal to {111}. The crystal's nearest neighbours are 2.46 Å apart. A Löwdin charge depends on its basis, and suits only a comparison of the two places.", "clean_core": {"period_ang": 8.03, "in_8.03_ang_of_line": {"rings_of_3_4_5_or_7_atoms": {"5": 3}, "atoms_without_their_four_usual_neighbours": {"As bonded to 3 Al and 1 As": 2}}, "shortest_and_longest_bonds_ang": {"Al–As": [2.41, 2.55], "As–As": [2.53, 2.53]}, "least_and_greatest_bond_angle_deg": [91, 125]}, "at_the_core": {"ang_from_the_core's_middle": 1.9, "side": "level with its middle", "clean_site's_Voronoi_volume_percent_over_the_crystal's": 7.8, "clean_site's_neighbours": {"As": 4}, "electron's_potential_energy_at_the_clean_site_over_the_far_atoms'_eV": -0.46, "nearest_atoms": "4 As at 2.57–2.63 Å", "ang_off_its_site": 0.03, "host_atoms_that_moved_over_0.3_bonds": 0, "Lowdin_charge_e": 1.44, "moment_added_to_the_cell_muB": 0.0, "charge_correction_eV": 0.07, "atoms": ["Mg 0.00 0.00 0.00", "As 1.37 -0.94 1.96", "As -0.27 2.48 -0.64", "As 1.17 -0.84 -2.15", "As -2.15 -1.03 1.12", "Al -1.47 3.21 1.32", "Al 0.15 -0.04 3.83", "Al 2.06 3.26 -0.48", "Al 3.57 -0.03 1.83", "Al -2.12 -3.39 0.44", "Al 1.33 -3.26 -1.97", "Al 3.45 -0.01 -2.22", "As -0.21 2.38 3.40", "Al 1.39 -3.35 2.10", "Al 0.19 -0.01 -4.22", "As -2.07 -1.04 3.61", "Al -4.29 0.00 0.76", "As 3.30 2.43 1.56"]}, "in_the_perfect_crystal": {"nearest_atoms": "4 As at 2.55–2.56 Å", "ang_off_its_site": 0.0, "host_atoms_that_moved_over_0.3_bonds": 0, "Lowdin_charge_e": 1.44, "moment_added_to_the_cell_muB": 0.0, "charge_correction_eV": 0.07, "atoms": ["Mg 0.00 0.00 0.00", "As 1.21 -0.86 -2.08", "As 1.21 -0.86 2.08", "As 0.00 2.56 0.00", "As -2.41 -0.85 0.00", "Al 0.03 -0.02 4.02", "Al 0.03 -0.02 -4.02", "Al -1.15 3.30 1.99", "Al 2.30 3.30 0.00", "Al -3.50 -0.02 1.99", "Al -1.15 3.30 -1.99", "Al -3.50 -0.02 -1.99", "Al -2.35 -3.27 0.00", "Al 3.48 -0.02 -2.03", "Al 3.48 -0.02 2.03", "Al 1.18 -3.27 -2.03", "Al 1.18 -3.27 2.03"]}}, "run_times": ["r²SCAN relaxation of the host alone in the dipole's cell, with a search for lower electronic states, in our DFT code (576 atoms): 28 s on one H100.", "a search of a defect's sites and shapes, with the learned potential PET-MAD, 2 runs (576 atoms): 153 to 229 s each on 16 vCPUs (AMD EPYC, Intel Xeon).", "r²SCAN relaxation of the defect in the dipole's cell, with a search for lower electronic states, in our DFT code, 19 runs (576 atoms): 29 to 137 s each on one H100.", "relaxations with a learned potential, and not DFT, 8 runs (576 atoms): 4 to 8 s each on one shared H100.", "r²SCAN relaxation of the host after the guest has left, in the dipole's cell, with a search for lower electronic states, in our DFT code (576 atoms): 45 s on one H100.", "HSE06 single point of the defect in the dipole's cell, with a search for lower electronic states, in our DFT code, 3 runs (576 atoms): 52 to 53 s each on one H100.", "HSE06 single point of the host alone in the dipole's cell, with a search for lower electronic states, in our DFT code (576 atoms): 48 s on one H100.", "r²SCAN relaxation of carriers that the clean core traps, in the dipole's cell, with a search for lower electronic states, in our DFT code, 2 runs (576 atoms): 32 to 42 s each on one H100.", "HSE06 single point of carriers that the clean core traps, in the dipole's cell, with a search for lower electronic states, in our DFT code (576 atoms): 60 s on one H100.", "dielectric-dependent r²SCAN hybrid single point of the defect in the dipole's cell, with a search for lower electronic states, in our DFT code (576 atoms): 74 s on one H100.", "dielectric-dependent r²SCAN hybrid single point of the host alone in the dipole's cell, with a search for lower electronic states, in our DFT code (576 atoms): 67 s on one H100.", "r²SCAN relaxation of the host alone in the perfect supercell, with a search for lower electronic states, in our DFT code (576 atoms): 24 s on one H100.", "r²SCAN relaxation of the defect in the perfect supercell, with a search for lower electronic states, in our DFT code, 4 runs (576 atoms): 29 to 66 s each on one H100.", "HSE06 single point of the defect in the perfect supercell, with a search for lower electronic states, in our DFT code (576 atoms): 53 s on one H100.", "HSE06 single point of the host alone in the perfect supercell, with a search for lower electronic states, in our DFT code (576 atoms): 50 s on one H100.", "dielectric-dependent r²SCAN hybrid single point of the defect in the perfect supercell, with a search for lower electronic states, in our DFT code (576 atoms): 71 s on one H100.", "dielectric-dependent r²SCAN hybrid single point of the host alone in the perfect supercell, with a search for lower electronic states, in our DFT code (576 atoms): 72 s on one H100."]}